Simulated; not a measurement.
{"formula": "MoCrIr6", "space_group": "P4/mmm", "property": "plasma frequency and Fermi velocity", "method": {"name": "r²SCAN", "program": "The DFT code and BoltzTraP2 26.3.1", "known_error": "In our tests on 28 metals, its plasma frequencies missed the measured ones by 13% in the median and were mostly too high, most of all in the magnets Fe and FeSn, at 1.7 and 2.6 times the measured."}, "notes": ["BoltzTraP2 interpolated the bands from 1125 irreducible k-points. The sums over the Fermi surface are at 300 K, without spin–orbit coupling. The plasma frequency is Drude's, unscreened. All electrons are taken to have one mean free path λ, which isn't calculated. Correlations that make electrons heavier are left out.", "These are the figures of the magnetic order that is given, and can change much with that order.", "The remaining notes are on the crystal's structure and ground state.", "r²SCAN puts the magnetic metals Cr, Fe and Co too low in energy beside many of their compounds, so one that has been made can seem unstable, most of all where that element is among its competing phases.", "r²SCAN can give a metal moments that are too large, or that the real one lacks, and can choose the wrong order."], "structure": {"cell": {"a": 5.429, "c": 3.841}, "sites": [["Mo", "1a", 0, 0, 0], ["Cr", "1c", 0.5, 0.5, 0], ["Ir", "2f", 0, 0.5, 0], ["Ir", "4k", 0.2498, 0.2498, 0.5]], "relaxed_in": "r²SCAN", "starting_structure": "a calculated one from the Alexandria database"}, "values": {"plasma_frequency_eV": 6.0, "rms_fermi_velocity_1e5_m_per_s": 5.88, "resistivity_times_mean_free_path_1e-16_ohm_m2": 8.68, "lowest_plasma_frequency_eV": 5.94, "highest_plasma_frequency_eV": 6.04, "resistivity_times_mean_free_path_along_best_axis_1e-16_ohm_m2": 8.58, "resistivity_times_mean_free_path_along_worst_axis_1e-16_ohm_m2": 8.73, "spin_polarisation_of_current_percent": 21}, "ground_state": {"method": "r²SCAN", "program": "dft", "energy_above_hull_meV_per_atom": 9, "magnetic_order": "ferromagnetic"}, "notes_on_the_results": {"notes": ["The plasma frequency is 6.04 eV in the ab plane and 5.94 along c, with a root mean square of 6.00.", "The resistivity times λ is 8.73 × 10⁻¹⁶ Ω m² in the ab plane and 8.58 along c, with a harmonic mean of 8.68.", "The mean plasma frequency is 4.68 eV for the majority spin and 3.77 eV for the minority spin, which add in squares. In these sums the two spins have 0.42 and 0.15 states per eV and atom, with root-mean-square velocities of 5.33 and 7.20 × 10⁵ m/s. With one relaxation time, the current's spin polarisation is 21%, in favour of the majority spin."]}, "run_times": {"this_property": ["r²SCAN single point with band energies, 8 runs (8 atoms, 784 k-points, spin-polarised): from 10 s (bands at 80 k-points) to 35 s (bands at 320 k-points) on 16 vCPUs, summing to 2.8 min.", "BoltzTraP2, band interpolation and Boltzmann transport, 4 runs (8 atoms): from 11 s (18 bands, 80 irreducible k-points) to 26 s (20 bands, 1,125 irreducible k-points) on 4 vCPUs (AMD EPYC), summing to 71 s.", "Together these used 50 vCPU-minutes."]}}